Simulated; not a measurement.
{"formula": "Rb2ScSi4O10F", "space_group": "P2_1/m", "property": "electric field gradients and quadrupole couplings", "method": {"name": "r²SCAN", "program": "dft", "known_error": "In our tests on 74 crystals, 83 quadrupole couplings of various elements lay typically 10% from the measured ones, and within 25% four times in five, though small ones can be far off."}, "notes": ["The gradients are for atoms at rest. Vzz is the tensor's principal value of largest size. A coupling is the size of eQVzz/h, for the isotope's tabulated quadrupole moment Q (Stone, IAEA, INDC(NDS)-0833, 2021). A site's number counts its element's sites in the structure's order.", "The remaining notes are on the crystal's structure and ground state.", "The gap in r²SCAN is typically 20 to 30% too narrow, by our tests."], "structure": {"cell": {"a": 11.519, "b": 8.404, "c": 11.715, "beta": 111.16}, "sites": [["Rb", "2e", 0.0114, 0.25, 0.0296], ["Rb", "2e", 0.4439, 0.25, 0.0529], ["Rb", "2e", 0.5299, 0.25, 0.4662], ["Rb", "2e", 0.9201, 0.25, 0.4186], ["Sc", "4f", 0.2941, 0.5036, 0.2093], ["Si", "4f", 0.0196, 0.5666, 0.2527], ["Si", "4f", 0.2276, 0.0624, 0.4621], ["Si", "4f", 0.2451, 0.5631, 0.891], ["Si", "4f", 0.3898, 0.0604, 0.7284], ["O", "2e", 0.0293, 0.25, 0.758], ["O", "2e", 0.1923, 0.25, 0.4644], ["O", "2e", 0.4015, 0.25, 0.712], ["O", "2e", 0.719, 0.25, 0.1151], ["O", "4f", 0.0922, 0.5276, 0.399], ["O", "4f", 0.1039, 0.5299, 0.1752], ["O", "4f", 0.1045, 0.5457, 0.7887], ["O", "4f", 0.2552, 0.5047, 0.0222], ["O", "4f", 0.2786, 0.5038, 0.6035], ["O", "4f", 0.3212, 0.025, 0.3948], ["O", "4f", 0.3423, 0.0331, 0.843], ["O", "4f", 0.4831, 0.0286, 0.2504], ["F", "2e", 0.2747, 0.25, 0.1925], ["F", "2e", 0.6855, 0.25, 0.7726]], "relaxed_in": "r²SCAN", "starting_structure": "a measured one from the Crystallography Open Database"}, "values": {"sites": {"Rb1": {"Vzz_1e21_V_per_m2": 7.62, "asymmetry": 0.05, "isotope": "87Rb", "quadrupole_coupling_size_MHz": 24.6, "highest_NQR_line_MHz": 12.3}, "Rb2": {"Vzz_1e21_V_per_m2": 2.09, "asymmetry": 0.34, "isotope": "87Rb", "quadrupole_coupling_size_MHz": 6.75, "highest_NQR_line_MHz": 3.44}, "Rb3": {"Vzz_1e21_V_per_m2": 5.53, "asymmetry": 0.39, "isotope": "87Rb", "quadrupole_coupling_size_MHz": 17.9, "highest_NQR_line_MHz": 9.16}, "Rb4": {"Vzz_1e21_V_per_m2": 3.5, "asymmetry": 0.05, "isotope": "87Rb", "quadrupole_coupling_size_MHz": 11.3, "highest_NQR_line_MHz": 5.65}, "Sc": {"Vzz_1e21_V_per_m2": 4.41, "asymmetry": 0.09, "Vzz_axis": "towards a neighbouring F", "isotope": "45Sc", "quadrupole_coupling_size_MHz": 23.4, "highest_NQR_line_MHz": 5.02}, "Si1": {"Vzz_1e21_V_per_m2": -2.95, "asymmetry": 0.04}, "Si2": {"Vzz_1e21_V_per_m2": -3.25, "asymmetry": 0.1}, "Si3": {"Vzz_1e21_V_per_m2": -3.43, "asymmetry": 0.04}, "Si4": {"Vzz_1e21_V_per_m2": -3.4, "asymmetry": 0.12}, "O1": {"Vzz_1e21_V_per_m2": 8.37, "asymmetry": 0.14, "isotope": "17O", "quadrupole_coupling_size_MHz": 5.18, "highest_NQR_line_MHz": 1.55}, "O2": {"Vzz_1e21_V_per_m2": 8.8, "asymmetry": 0.19, "isotope": "17O", "quadrupole_coupling_size_MHz": 5.45, "highest_NQR_line_MHz": 1.62}, "O3": {"Vzz_1e21_V_per_m2": 9.28, "asymmetry": 0.23, "isotope": "17O", "quadrupole_coupling_size_MHz": 5.74, "highest_NQR_line_MHz": 1.71}, "O4": {"Vzz_1e21_V_per_m2": 8.64, "asymmetry": 0.17, "isotope": "17O", "quadrupole_coupling_size_MHz": 5.35, "highest_NQR_line_MHz": 1.59}, "O5": {"Vzz_1e21_V_per_m2": 7.46, "asymmetry": 0.38, "isotope": "17O", "quadrupole_coupling_size_MHz": 4.62, "highest_NQR_line_MHz": 1.35}, "O6": {"Vzz_1e21_V_per_m2": 4.58, "asymmetry": 0.06, "isotope": "17O", "quadrupole_coupling_size_MHz": 2.84, "highest_NQR_line_MHz": 0.85}, "O7": {"Vzz_1e21_V_per_m2": 8.51, "asymmetry": 0.2, "isotope": "17O", "quadrupole_coupling_size_MHz": 5.27, "highest_NQR_line_MHz": 1.57}, "O8": {"Vzz_1e21_V_per_m2": 4.94, "asymmetry": 0.06, "isotope": "17O", "quadrupole_coupling_size_MHz": 3.06, "highest_NQR_line_MHz": 0.918}, "O9": {"Vzz_1e21_V_per_m2": 7.92, "asymmetry": 0.48, "isotope": "17O", "quadrupole_coupling_size_MHz": 4.9, "highest_NQR_line_MHz": 1.41}, "O10": {"Vzz_1e21_V_per_m2": 4.51, "asymmetry": 0.13, "isotope": "17O", "quadrupole_coupling_size_MHz": 2.79, "highest_NQR_line_MHz": 0.835}, "O11": {"Vzz_1e21_V_per_m2": 8.87, "asymmetry": 0.2, "isotope": "17O", "quadrupole_coupling_size_MHz": 5.49, "highest_NQR_line_MHz": 1.63}, "O12": {"Vzz_1e21_V_per_m2": 4.87, "asymmetry": 0.11, "isotope": "17O", "quadrupole_coupling_size_MHz": 3.01, "highest_NQR_line_MHz": 0.902}, "F1": {"Vzz_1e21_V_per_m2": 5.97, "asymmetry": 0.25}, "F2": {"Vzz_1e21_V_per_m2": 5.88, "asymmetry": 0.27}}}, "ground_state": {"method": "r²SCAN", "program": "dft", "energy_above_hull_meV_per_atom": 0, "magnetic_order": "none"}, "notes_on_the_results": {"notes": ["Among the atoms of Sc, Vzz lies along 2 different directions."]}, "run_times": {"this_property": ["r²SCAN single point with electric field gradients (72 atoms, 48 k-points): 24 s on 16 vCPUs (AMD EPYC)."]}}